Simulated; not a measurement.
{"material": "amorphous Al₄₆Nb₂₄Hf₂₂Ta₈ oxide", "family": "optical oxide films and glasses", "design": {"base": "Al", "second": "Ta", "second_percent": 8, "third": "Hf", "third_percent": 22, "fourth": "Nb", "fourth_percent": 24}, "nominal_atomic_percent": {"Al": 15.7, "Hf": 7.51, "Nb": 8.19, "O": 65.87, "Ta": 2.73}, "method": "One cell of this glass, which learned potentials quenched from the melt and DFT then relaxed. One cell's values scatter about the glass's. Springs kept the hot anions from pairing. So fast a quench leaves more disorder than a real glass has, and the composition may really crystallise or unmix. VASP then calculated the cells in r²SCAN+rVV10 at one k-point, without spin. A cell counts as relaxed if no force is over 0.15 eV/Å. A learned potential proposes how the ions follow a strain or a field, and directions in which it slides are pinned. That can leave one cell's modulus a fifth too high. The moduli are Voigt's averages, an upper bound. Neighbours are counted within 1.32 times the cation's usual distance to its three nearest anions, and their means are over the cations. The mean bond length averages each kind of bond's median. The formation energy is from the elements' crystals and molecules, whose runs had their own cutoff and k-meshes, with no correction. The electrons' responses are plain r²SCAN's. The spectrum is of independent electrons on a finer mesh, with the empty bands raised by HSE06's shift. Tauc's line is fitted where α is 30,000 to 200,000 per cm, and no gap is given where it ends well below the cells' lowest transitions. The index is at 633 nm, from ε∞ in a finite field, with that spectrum's dispersion.", "check_against_measurements": {"summary": "Against measurements on dense films and bulk glasses of oxides and oxynitrides, this method's mean error, and its root-mean-square error in a change, were: density 1% low and 5% (45 cases); Young's modulus 18% low and 21% (29 cases); index 1% high and 3% (34 cases); dielectric constant κ 3% low and 37% (76 cases); Tauc gap 13% low and 23% (31 cases, and 1 with no value). Over amorphous materials of all sorts, they were 1% high and 2% for 50 bond lengths, and 1% high and 13% for 53 coordination numbers. No formation energy or thermal conductivity was compared.", "properties": {"density": {"bar": "met", "least_change_taken_as_resolved": "12%"}, "Young's modulus": {"bar": "missed, with an error in a change of 21% (23% among films), against a bar of 11% and 64% for predicting no change", "least_change_taken_as_resolved": "26%"}, "refractive index": {"bar": "missed, with an error in a change of 4.1% among films, against a bar of 3.5% and 19% for predicting no change", "least_change_taken_as_resolved": "7%"}, "dielectric constant κ": {"bar": "missed, with an error in a change of 37% (45% among films), against a bar of 15% and 90% for predicting no change", "least_change_taken_as_resolved": "57%"}, "Tauc gap": {"bar": "missed, with an error in a change of 23%, against a bar of 9% and 39% for predicting no change", "least_change_taken_as_resolved": "26%"}, "mean bond length": {"bar": "missed, with an error in a change of 2.7% among films, against a bar of 2% and 22% for predicting no change", "least_change_taken_as_resolved": "4%"}, "mean coordination number": {"bar": "missed, with an error in a change of 13% (15% among films), against a bar of 10% and 69% for predicting no change", "least_change_taken_as_resolved": "17%"}}}, "atoms_in_the_cell": {"Al": 15, "Hf": 7, "Nb": 8, "O": 64, "Ta": 3}, "density_g_per_cm3": 5.826, "youngs_modulus_gpa": 116.742, "mean_coordination": 5.394, "mean_bond_length_angstrom": 1.955, "formation_energy_ev_per_atom": -3.197, "bulk_modulus_gpa": 80.431, "shear_modulus_gpa": 46.397, "failures": [], "structure_from_the_learned_potential": {"cubic_cell_side_angstrom": 10.427, "positions_angstrom": {"Al": [[3.387, 2.033, 5.048], [1.915, 4.81, 0.505], [6.795, 6.748, 2.605], [0.744, 8.706, 0.865], [4.383, 3.409, 0.334], [4.305, 4.376, 6.697], [1.591, 1.864, 10.131], [6.466, 10.291, 6.091], [9.857, 1.038, 0.799], [2.075, 4.021, 3.348], [5.674, 7.147, 5.663], [2.126, 0.867, 2.73], [8.031, 9.447, 1.816], [2.265, 6.84, 6.427], [8.691, 8.305, 6.428]], "Hf": [[0.294, 8.235, 3.77], [9.244, 2.425, 8.176], [3.317, 6.918, 2.612], [2.966, 9.383, 8.784], [7.503, 5.168, 7.094], [6.697, 1.948, 1.581], [7.873, 5.028, 10.231]], "Nb": [[5.047, 6.442, 10.016], [6.098, 1.903, 8.357], [0.773, 4.212, 6.411], [4.536, 9.661, 1.174], [0.708, 0.469, 6.032], [8.634, 9.616, 9.043], [9.521, 4.905, 2.905], [8.041, 2.305, 4.95]], "O": [[9.971, 9.064, 5.472], [4.674, 4.661, 9.601], [6.229, 10.282, 1.715], [7.789, 8.893, 0.043], [7.575, 6.974, 6.059], [7.603, 8.19, 2.899], [6.682, 6.152, 8.879], [9.246, 5.509, 1.189], [1.063, 1.167, 1.393], [7.9, 0.99, 9.215], [5.497, 6.43, 3.888], [9.114, 5.488, 8.583], [9.867, 1.444, 5.108], [7.339, 0.602, 4.742], [5.132, 3.635, 1.948], [4.435, 3.454, 5.14], [3.852, 8.82, 3.218], [4.689, 9.909, 9.814], [5.451, 0.456, 7.451], [9.944, 9.204, 2.127], [9.434, 8.113, 8.021], [2.582, 2.375, 3.498], [5.611, 8.919, 5.381], [8.431, 0.821, 1.731], [7.425, 5.142, 3.132], [9.795, 6.458, 3.89], [5.517, 5.601, 6.59], [4.236, 7.574, 8.896], [7.768, 3.298, 0.751], [7.459, 3.597, 8.592], [9.05, 3.189, 3.489], [4.241, 0.555, 4.998], [5.468, 2.077, 10.256], [2.308, 0.794, 9.011], [0.808, 4.223, 4.523], [2.688, 5.036, 6.622], [3.275, 5.856, 0.867], [1.501, 7.622, 2.196], [1.034, 4.534, 2.023], [2.015, 7.566, 4.744], [4.786, 7.701, 1.275], [1.274, 5.23, 9.42], [10.099, 0.577, 7.593], [7.584, 1.849, 6.881], [6.559, 2.564, 3.508], [4.838, 3.036, 7.672], [0.464, 6.069, 6.663], [6.565, 6.109, 0.948], [1.924, 2.004, 6.027], [2.373, 9.059, 0.236], [9.21, 3.832, 6.449], [3.599, 0.684, 1.816], [6.961, 4.0, 5.373], [1.642, 10.182, 4.057], [0.714, 3.138, 7.909], [3.921, 7.53, 6.137], [1.801, 7.678, 7.996], [7.663, 9.524, 7.167], [3.475, 5.067, 3.466], [2.643, 3.175, 0.282], [10.225, 2.295, 10.027], [10.16, 10.036, 10.145], [2.358, 9.758, 6.571], [0.027, 7.462, 10.333]], "Ta": [[0.287, 6.644, 8.739], [5.632, 4.303, 3.74], [3.563, 9.198, 5.065]]}}, "structure_relaxed_by_dft": {"cubic_cell_side_angstrom": 10.415, "positions_angstrom": {"Al": [[3.392, 2.035, 5.046], [1.91, 4.817, 0.496], [6.79, 6.751, 2.61], [0.754, 8.712, 0.855], [4.371, 3.394, 0.339], [4.303, 4.366, 6.707], [1.576, 1.879, 10.096], [6.458, 10.296, 6.075], [9.849, 1.029, 0.813], [2.065, 4.021, 3.345], [5.67, 7.135, 5.653], [2.136, 0.877, 2.723], [8.013, 9.447, 1.821], [2.249, 6.825, 6.414], [8.674, 8.3, 6.407]], "Hf": [[0.282, 8.233, 3.751], [9.22, 2.406, 8.169], [3.32, 6.918, 2.611], [2.976, 9.384, 8.759], [7.499, 5.156, 7.089], [6.673, 1.929, 1.584], [7.848, 5.011, 10.225]], "Nb": [[5.042, 6.441, 10.007], [6.078, 1.884, 8.354], [0.791, 4.168, 6.416], [4.517, 9.653, 1.16], [0.704, 0.46, 6.03], [8.633, 9.6, 9.028], [9.503, 4.904, 2.892], [8.03, 2.297, 4.931]], "O": [[9.977, 9.064, 5.477], [4.691, 4.649, 9.604], [6.224, 10.251, 1.716], [7.797, 8.879, 0.052], [7.566, 6.963, 6.043], [7.628, 8.18, 2.913], [6.677, 6.146, 8.865], [9.232, 5.512, 1.178], [1.076, 1.171, 1.383], [7.878, 0.98, 9.213], [5.474, 6.445, 3.872], [9.1, 5.463, 8.585], [9.855, 1.465, 5.133], [7.343, 0.582, 4.709], [5.114, 3.624, 1.954], [4.434, 3.451, 5.151], [3.828, 8.836, 3.195], [4.695, 9.91, 9.782], [5.425, 0.445, 7.43], [9.938, 9.213, 2.116], [9.412, 8.089, 8.001], [2.589, 2.381, 3.496], [5.606, 8.909, 5.376], [8.418, 0.826, 1.738], [7.411, 5.148, 3.152], [9.79, 6.454, 3.887], [5.51, 5.59, 6.575], [4.228, 7.567, 8.88], [7.75, 3.293, 0.776], [7.432, 3.579, 8.577], [9.046, 3.182, 3.47], [4.256, 0.563, 4.985], [5.454, 2.064, 10.257], [2.31, 0.801, 8.991], [0.805, 4.21, 4.526], [2.686, 5.024, 6.63], [3.27, 5.864, 0.864], [1.503, 7.633, 2.195], [1.034, 4.545, 2.018], [2.009, 7.572, 4.739], [4.785, 7.7, 1.281], [1.284, 5.205, 9.383], [10.074, 0.547, 7.592], [7.556, 1.828, 6.863], [6.546, 2.563, 3.508], [4.815, 3.02, 7.677], [0.472, 6.045, 6.655], [6.555, 6.105, 0.957], [1.924, 2.018, 6.017], [2.392, 9.06, 0.236], [9.203, 3.828, 6.465], [3.62, 0.713, 1.818], [6.954, 3.98, 5.377], [1.638, 10.188, 4.061], [0.713, 3.08, 7.906], [3.913, 7.518, 6.127], [1.794, 7.677, 7.98], [7.648, 9.512, 7.153], [3.471, 5.061, 3.469], [2.632, 3.182, 0.271], [10.193, 2.289, 10.02], [10.161, 10.029, 10.129], [2.37, 9.758, 6.568], [0.051, 7.455, 10.318]], "Ta": [[0.284, 6.629, 8.72], [5.617, 4.3, 3.742], [3.565, 9.189, 5.057]]}}, "run_times": ["melt and quench on the learned potential PET-MAD-S 1.6 (with VASP's single points, to correct its pressure), 6 runs (97 to 99 atoms): 6,715 to 9,174 s each on 4 vCPUs (AMD EPYC).", "r²SCAN+rVV10 relaxation in VASP, 6 runs (97 to 99 atoms): 270 to 745 s each on 16 vCPUs (AMD EPYC, Intel Xeon).", "r²SCAN response to a field in VASP, 4 runs (97 to 99 atoms): 924 to 2,026 s each on 16 vCPUs (AMD EPYC, Intel Xeon).", "r²SCAN+rVV10 force constants in VASP, 4 runs (97 to 99 atoms): 606 to 1,348 s each on 16 vCPUs (AMD EPYC).", "r²SCAN+rVV10 elastic constants in VASP, 6 runs (97 to 99 atoms): 641 to 1,576 s each on 16 vCPUs (AMD EPYC, Intel Xeon).", "HSE06 levels in VASP, 4 runs (97 to 99 atoms): 162 to 255 s each on 16 vCPUs (AMD EPYC).", "r²SCAN optical spectrum in VASP, 4 runs (97 to 99 atoms): 531 to 1,367 s each on 16 vCPUs (AMD EPYC, Intel Xeon)."]}